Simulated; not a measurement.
{"formula": "Zr10Al6O", "space_group": "P-31m", "property": "phonon-limited electrical resistivity", "method": {"name": "An attempt at harmonic phonons and their coupling to the electrons by linear response in r²SCAN, without spin–orbit coupling", "program": "dft", "known_error": "In our tests, several metals that have been made had an imaginary phonon in PBEsol, and of the 48 that didn't, three had one in r²SCAN."}, "notes": ["The run wasn't on the structure given, but on the one to which it relaxes again in r²SCAN without moments."], "caution": "The crystal's structure or ground state is in some doubt; see the notes after the results.", "structure": {"cell": {"a": 8.261, "c": 5.577}, "sites": [["Zr", "2c", "1/3", "2/3", 0], ["Zr", "2d", "1/3", "2/3", 0.5], ["Zr", "6k", 0.2329, 0, 0.2461], ["Al", "6k", 0.3987, 0, 0.746], ["O", "1a", 0, 0, 0]], "relaxed_in": "r²SCAN", "starting_structure": "a calculated one from the Materials Project"}, "values": {"resistivity_300K_microohm_cm": null}, "ground_state": {"method": "r²SCAN", "program": "dft", "energy_above_hull_meV_per_atom": 42, "magnetic_order": "antiferromagnetic"}, "notes_on_the_results": {"notes": ["No value is given. The ground state has moments, which a run in PBEsol didn't keep, and this calculation is of the crystal without them.", "In r²SCAN it has an imaginary harmonic phonon, of 5.4i meV at q = (0.5, 0, 0) in the reciprocal axes of the cell that is given. The crystal may distort, or be held by its atoms' own motion, or the functional may be wrong. In that phonon, Al has 61% of the atoms' mean square displacement and Zr 37%. That displacement is 68% along c and 32% in the plane of a and b. Of the mean square motion between Al and its nearest neighbours (Zr), 9% is along the bonds and the rest across them.", "The remaining notes are on the crystal's structure and ground state.", "Another structure of this formula, one from the Materials Project in space group P-3m1, lies 12 meV per atom below the crystal.", "DFT often gives a metal weak moments that the real one lacks, so this one's may not be real."]}, "run_times": {"this_property": ["r²SCAN single point (17 atoms, 36 k-points): 7 s on 4 vCPUs (AMD EPYC).", "r²SCAN single point (17 atoms, 324 k-points): 9 s on 16 vCPUs (AMD EPYC).", "r²SCAN relaxation (17 atoms, 175 k-points, 2 steps): 8 s on 16 vCPUs (AMD EPYC).", "r²SCAN DFPT electron–phonon coupling with its ground state, Boltzmann resistivity and Eliashberg equations, stopped early after an imaginary phonon (17 atoms, 6×6×6 k-mesh, 2×2×2 q-mesh): 5.1 min on 60 vCPUs (Intel Xeon).", "Together these used 5.2 vCPU-hours."]}}